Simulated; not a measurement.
{"formula": "MnThBr6", "space_group": "P-31m", "property": "refractive index and optical absorption", "method": {"name": "r²SCAN+U+rVV10 by independent particles, moved to HSE06's gap, without excitons, local fields, phonons or spin–orbit coupling", "program": "dft", "known_error": "We have no test on magnets, and in our tests on 54 other crystals with direct gaps over 1.2 eV, it missed the refractive index measured below the gap by 3% on average."}, "notes": ["In a magnet one shift for all transitions is crude, and those within an ion's own shell, which colour many such crystals, are missing. Local fields would lower the index and the absorption most for light polarised perpendicular to its chains.", "The onsets share the error of HSE06's gap. We have no test on such magnets, and in our tests on 44 magnetic insulators of 3d metals HSE06 missed the measured gap by 0.7 eV on average.", "The remaining notes are on the crystal's structure and ground state.", "In our tests on five chlorides and bromides, the gap in r²SCAN with a U was up to 1.5 eV too narrow.", "r²SCAN+U+rVV10 can choose the wrong magnetic order, or give one to a crystal that really has none."], "caution": "Some of these results are doubtful; see the notes after them.", "structure": {"cell": {"a": 6.706, "c": 6.976}, "sites": [["Mn", "1a", 0, 0, 0], ["Th", "1b", 0, 0, 0.5], ["Br", "6k", 0.3228, 0, 0.2347]], "relaxed_in": "r²SCAN+U+rVV10 (U = 1.7 eV on Mn)", "starting_structure": "a calculated one from the Alexandria database"}, "values": {"refractive_index_at_long_wavelengths": 1.91, "electronic_permittivity": 3.66, "refractive_index_at_589_nm": 1.97, "refractive_index_at_589_nm_by_polarisation": {"across c": 1.93, "along c": 2.04}, "birefringence_at_long_wavelengths": 0.097, "birefringence_at_589_nm": 0.107, "abbe_number": 24, "onset_of_direct_absorption_at_1_per_μm_eV": 4.4, "onset_above_band_gap_eV": 0.5, "onset_of_direct_absorption_at_10_per_μm_eV": 4.72, "direct_absorption_at_589_nm_per_μm": 0, "efficiency_of_an_ideal_solar_cell_0.5_μm_thick_by_direct_absorption_percent": 0.0}, "ground_state": {"method": "r²SCAN+U+rVV10", "program": "dft", "energy_above_hull_meV_per_atom": 91, "magnetic_order": "antiferromagnetic"}, "notes_on_the_results": {"notes": ["Every transition is moved up by 0.64 eV, which makes the least direct gap 3.92 eV, as in HSE06. The band gap in HSE06 is 3.90 eV, and without phonons nothing is absorbed between the two.", "The transition across r²SCAN+U+rVV10's least direct gap is weak: its Kane energy 2|p|²/m is 0.02 eV, as a mean over polarisations (0.02 across c and 0.00 along c). The first transition at that point whose mean Kane energy is 1 eV or more lies 1.92 eV higher.", "Direct absorption that is under 1 per μm, but can still matter in a thick piece, begins at the least direct gap of 3.92 eV.", "Some polarisation reaches 1 per μm at 3.98 eV, but from 4.12 to 4.35 eV none does, and only at 4.65 eV do they all. By axis, it is first reached at 4.01 eV across c and 4.65 eV along c. In between, the strongest absorption falls back to 0.04 per μm, at 4.20 eV.", "Up to 11 eV, the mean ε₂, smoothed by 0.1 eV, has peaks of 4.6 at 6.2 eV and 6.4 at 8.6 eV.", "The order of its spins splits polarisations that the given structure makes alike, so the spread of the onsets is unsure, and the birefringence may owe something to that order.", "A weaker band lies below the main absorption, and the onset at 1 per μm may be either's.", "The remaining notes are on the crystal's structure and ground state.", "The crystal's relaxation began in space group C2/m with 8 atoms in the primitive cell, and ended within 0.03 Å of the higher symmetry of space group P-31m."]}, "run_times": {"this_property": ["HSE06 single point with band energies (16 atoms, 12 k-points, bands at 5 k-points, spin-polarised): 90 s on 16 vCPUs (Intel Xeon).", "r²SCAN+U+rVV10 single point with independent-particle optics (16 atoms, 80 k-points, 20-point k-mesh for the optics, 196 bands, k·p interpolation between the k-points, spin-polarised): 74 s on 16 vCPUs (AMD EPYC).", "r²SCAN+U+rVV10 single point with independent-particle optics (16 atoms, 80 k-points, 1 k-point for the optics, 72 empty bands, spin-polarised): 41 s on 16 vCPUs (AMD EPYC).", "Together these used 55 vCPU-minutes."]}}